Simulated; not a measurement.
{"formula": "FePdPt2", "space_group": "P4/mmm", "property": "magnetocrystalline anisotropy and orbital moments", "method": {"name": "r²SCAN with spin–orbit coupling, in the projected form, by second variation, summed by tetrahedra", "program": "dft", "known_error": "On 20 ferromagnetic metals in our tests, given their measured structures and orders, it had the measured easy direction for 16 and the anisotropy constant within a factor of two for 10, but another order can reverse its sign. r²SCAN has no unique form for spins that can tilt. On 60 random magnets with small cells, in the DFT code but with smearing, older PAW data and coarser k-meshes, the spin–orbit part in its multicollinear form, which we trust less, differed from the projected form's by a median of 21%, and had the other sign for 6. In the projected form, second variation came within 10% of self-consistent runs for 56 of the 58 of those that had both."}, "notes": ["The anisotropy field is 2K/M, the magnetic hardness is √(K/μ₀M²), and the bound on the energy product is for a coercivity as large as that field.", "With so heavy an element, second variation can be a third off a self-consistent result.", "The anisotropy is for 0 K, and includes the dipolar energy. We haven't tested the orbital moments against measurements.", "The remaining notes are on the crystal's structure and ground state.", "r²SCAN can give a metal moments that are too large, or that the real one lacks, and can choose the wrong order."], "caution": "The crystal's structure or ground state is in some doubt; see the notes after the results.", "values": {"anisotropy_constant_MJ_per_m3": 11.5, "anisotropy_energy_meV_per_magnetic_atom": 4.2, "easy_axis": "c", "direction_is_clear_of_the_k_point_error": true, "anisotropy_field_T": 35, "magnetic_hardness_parameter": 4.59, "bound_on_the_energy_product_kJ_per_m3": 137, "spin_magnetisation_T": 0.83, "orbital_moments_μB": {"spins along c": {"Fe": 0.059, "Pd": 0.018, "Pt": 0.059}, "spins along a": {"Fe": 0.061, "Pd": 0.002, "Pt": 0.086}}}, "structure": {"cell": {"a": 2.741, "c": 7.73}, "sites": [["Fe", "1a", 0, 0, 0], ["Pd", "1b", 0, 0, 0.5], ["Pt", "2h", 0.5, 0.5, 0.2334]], "relaxed_in": "r²SCAN", "starting_structure": "a calculated one from the Alexandria database"}, "ground_state": {"method": "r²SCAN", "program": "dft", "energy_above_hull_meV_per_atom": 0, "magnetic_order": "ferromagnetic", "kind_of_order_is_decided_in_this_method": false}, "notes_on_the_results": {"notes": ["Spin–orbit coupling is added to the collinear state by second variation. In r²SCAN the spin moments within atomic spheres are Fe 3.36, Pd 0.19, Pt 0.34 μB. The magnetic atoms are taken to be those of Fe.", "The easy axis is c. Spins at right angles to it, along a, cost 4.18 meV per magnetic atom more, so K = 11.53 MJ/m³, to within about 0.52 from the k-points and how they are summed.", "In meV per magnetic atom, the energy along a less that along c is made of +4.24 from spin–orbit coupling in second variation with smearing, +0.05 from removing the smearing and −0.11 from the dipolar fields between the atoms (without a sample's shape). Half the change in each element's spin–orbit energy is Fe −0.70, Pd −0.30, Pt +4.85. That splits what two elements cause together equally between them, and would add up to the first part if second order were exact.", "Orbital moments are means over a site's atoms, projected on orthogonalised (Löwdin) atomic orbitals, in second variation, and positive where parallel to the atom's spin.", "The dipolar part is summed over the spin density of the run without spin–orbit coupling. It leaves out each atom's field on itself, taking an atom to be all the points that lie nearest to it.", "In its projected form, r²SCAN sees the spin density only along the direction that is being tested, so a tilt of the spins away from that direction has no exchange field.", "The finest k-mesh has 26,460 points. The directions' energies are summed on it by tetrahedra, which have no smearing but converge more slowly with the k-mesh. The density, the spin and orbital moments and the elements' shares have a Gaussian smearing of 0.1 eV. The PAW data and the cutoff, of 627 eV, are the defaults of the DFT code.", "The remaining notes are on the crystal's structure and ground state.", "The magnetic order is undecided, since the lowest states are too close to rank with confidence."]}, "run_times": {"this_property": ["r²SCAN single point (4 atoms, 980 k-points, spin-polarised): 14 s on 4 vCPUs (Intel Xeon).", "NumPy and SciPy, dipolar sum over the spin density: 1 s on 4 vCPUs (Intel Xeon).", "r²SCAN single point with force-theorem magnetic anisotropy, continued from the converged state, 2 runs (4 atoms, 980 k-points, spin-polarised): 2.4 min (7,840-point k-mesh for the non-self-consistent bands) and 8.6 min (26,460-point k-mesh for the non-self-consistent bands) on 4 vCPUs (Intel Xeon).", "Together these used 45 vCPU-minutes."]}}